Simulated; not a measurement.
{"formula": "RbNa2Ag3Sb2", "space_group": "R-3m", "property": "band gap", "method": {"name": "HSE06, without phonons or spin–orbit coupling, but for the values that name the coupling", "program": "dft", "known_error": "In our tests on 80 compounds of Cu or Ag, HSE06 missed the measured gap by 0.35 eV on average, and was usually too narrow."}, "notes": ["The change that spin–orbit coupling makes to the gap is from HSE06 made self-consistent with it.", "Coordinates of k are in the reciprocal axes of the conventional cell."], "values": {"band_gap_eV": 0.98, "gap_type": "direct", "valence_top_at": "zone-boundary point k = (0, 0, 1.5)", "conduction_bottom_at": "zone-boundary point k = (0, 0, 1.5)", "least_direct_gap_eV": 0.98, "band_gap_with_spin_orbit_eV": 0.8, "least_direct_gap_with_spin_orbit_eV": 0.8}, "structure": {"cell": {"a": 5.804, "c": 22.419}, "sites": [["Rb", "3a", 0, 0, 0], ["Na", "6c", 0, 0, 0.4156], ["Ag", "9d", 0.5, 0, 0.5], ["Sb", "6c", 0, 0, 0.2623]], "relaxed_in": "r²SCAN+rVV10", "starting_structure": "a calculated one, made by putting other elements into a structure from the Materials Project or the Crystallography Open Database and relaxing it with the learned potential PET-OMat"}, "ground_state": {"method": "r²SCAN+rVV10", "program": "dft", "energy_above_hull_meV_per_atom": 0, "band_gap_eV": 0.75, "band_gap_with_spin_orbit_eV": 0.6, "magnetic_order": "none"}, "notes_on_the_results": {"notes": ["The conduction bands are as low at a point near k = (0, 0, 1), to within 0.01 eV."]}, "run_times": {"this_property": ["HSE06 single point with band energies, 2 runs (8 atoms): 31 s (25 k-points, bands at 2 k-points) and 48 s (108 k-points, bands at 3 k-points) on 16 vCPUs (Intel Xeon).", "HSE06+SOC single point with band energies (8 atoms, 25 k-points, bands at 2 k-points): 2.0 min on 16 vCPUs (Intel Xeon).", "Together these used 53 vCPU-minutes."]}}